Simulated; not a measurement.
{"film": "amorphous In–Ga oxide (In:Ga = 2:1)", "defect": "one added H", "method": "Plane-wave PAW DFT in VASP 6.6.1, with the potentials In_d, Ga_d_GW, Zn, O and H, at 450 eV, in a periodic amorphous cell of about 72 metal atoms, made self-consistent at the one k-point (¼, ¼, ¼). Each run begins with a rough one in PBEsol, which in a charged cell gives a BRMIX warning, as it starts from neutral atoms. Every run is a single point at a structure that r²SCAN relaxed in our DFT code, in a cell that a learned potential had quenched. A defect's structure is a minimum from a search about one site. It needn't be the lowest there, nor its charge the stable one. The cell has one defect for about 100 O, and a uniform background cancels any charge. Its O are matched to the perfect film's by the least movement, which also names any vacant site, and a distance from the defect is from the nearest of that site and its H. r²SCAN and LAK are meta-GGAs, and HSE06 is a screened hybrid. A shift is a core electron's binding energy, as XPS sees it, less its element's mean in the perfect cell. An initial-state shift has no hole, and is that of the depth of r²SCAN's 1s level, for the metals too. A shift with the hole comes from the cost in total energy of taking an electron from one atom's O 1s, In 3d, Ga 2p or Zn 2p shell and out of the cell, while the valence electrons relax, without spin, and the atoms and the other core electrons are held. That cost less the 1s level's depth is set against its mean over eight O, or two atoms of that metal, drawn at random from the perfect cell, and the difference is added to the initial-state shift. A defect's cell is aligned with the perfect one on the levels of the half of the atoms that lie furthest from the defect. The atoms described are any hydroxyl's O, the nearest metal to any H on metal and, where electrons are trapped, the nearby metal or pair of metals whose spheres gain most s electrons in r²SCAN. Beside an H, those must also match the metals that hold the electrons in our DFT code. If that leaves no O or no metal, the most changed one is added, which is that within 4 Å whose 1s level the defect moves most, up or down. In, Ga and Zn count as bonded to O within 2.65, 2.35 and 2.5 Å, and to H within 2.45, 2.2 and 2.25, and H to O within 1.3.", "film's_making": "The film is modelled by 8 cubic, periodic and stoichiometric cells of 180 atoms, with no surface and no hydrogen of their own. A learned potential cooled each from a melt, at 10 K/ps from 1,900 to 700 K, at no pressure. r²SCAN relaxed the cells to zero pressure, though a cube keeps a shear stress of about 1 GPa, and aged them: it put a vacancy (neutral, and +2) or a proton at each O, or a hydride beside each metal atom, relaxed, undid that and relaxed again, and kept any form that was over 0.04 eV lower with no O–O or metal–metal bond. A wider search can still find lower ones. A sputtered or ALD film isn't made so, and its structure may differ.", "known_errors": "An initial-state shift can have the wrong sign beside a defect: in our first 450 or so defects, r²SCAN's hole added 0.4 to 1.0 eV at a hydroxyl, and took 0.3 to 1.0 eV from a metal with trapped electrons, 0.2 ± 0.1 from a hydride's metal and 0.1 ± 0.2 from an O beside a vacancy. Beside a charged defect that was alone, with no free carriers, the shifts would be roughly 0.2 eV higher for each positive charge and lower for each negative one, which can be 100% of them, and that isn't added. The few drawn atoms leave the zero of the shifts with a hole unsure by about 0.04 eV, or 8% of a shift of 0.5 eV. In five defects' cells, a cutoff of 600 eV or four k-points moved r²SCAN's shifts by at most 0.01 eV, or 2% of their mean size. Between gases, such shifts were within about 5% of those of PySCF with all electrons, though each metal had only two or three gases. No larger cell was tried, and no second code has repeated a film.", "lab_check": "Against hydroxyls' measured O 1s shifts in eight crystalline hydroxides and oxyhydroxides, r²SCAN's were 14% (0.16 eV) off on average, mostly too small, which passes our bar of 25%. LAK's and HSE06's were 12% off. In amorphous InGaZnO₄, ZnGa₂O₄ and ZnAl₂O₄, seven separations of O 1s from a metal's line, less the same in that metal's own oxide, were 92% (0.23 eV) off in r²SCAN, which misses that bar, though the sources themselves scatter by 0.1 to 0.3 eV. The shifts of metal–metal bonds in GaSe and InSe had the right sign and were 33% too small, but are too few for a test. No shift at a vacancy or a hydride was checked.", "series": "XPS shifts: added H atoms in amorphous In–Ga oxide (In:Ga = 2:1)", "cell": {"name": "cell 7, site 164", "atoms_with_no_defect": "In48 Ga24 O108", "side_Å": 13.21, "film's_density_g/cm³": 6.44}, "charge": "−1", "hydrogen_is": "a hydroxyl", "atoms_within_4_Å_of_the_defect_or_described_below,_by_their_numbers_in_this_cell,_xyz_in_Å": "H 180: 0.00 0.00 0.00; O 119: 0.38 -0.46 0.77; O 153: -0.57 1.71 -0.16; In 7: 0.96 1.76 1.26; In 28: -2.28 0.66 -0.80; O 129: 2.25 1.06 -0.29; O 83: -1.46 -1.98 -0.51; In 42: 2.20 -1.28 -0.01; In 15: -1.02 -1.84 1.55; O 101: 1.25 -1.35 -1.94; O 164: -1.37 -0.28 -2.57; Ga 58: -0.48 -1.98 -2.14; O 165: -2.90 -0.36 1.07; O 155: 2.41 -1.51 2.13; O 110: 0.83 1.25 3.26; In 13: -0.34 3.42 -1.29; O 174: -0.62 -1.15 3.49; In 5: -1.33 0.94 3.43; Ga 62: -0.63 1.07 -3.59; O 98: 0.58 2.43 -3.00; O 114: -2.26 2.43 -2.14; O 91: 0.30 -3.51 1.84; In 16: -2.98 2.92 2.43", "about_this_form": ["Its H is bonded as at charge +1, and metals nearby trap the two further electrons. Except in Ga-rich films with no In, such forms nearly always lie over their site's form at +1 in HSE06, even with the Fermi level at the conduction edge.", "The film doesn't go back once this defect is undone, so its changes include a lasting rearrangement."], "atoms": [{"line": "O 1s of atom 119", "is": "a hydroxyl's O", "neighbours_(and_how_many_O_each_metal_has)": "In at 2.11 Å (6 O), In at 2.14 Å (6 O), In at 2.35 Å (6 O); H at 0.975 Å", "from_the_defect_Å": 0.97, "in_the_perfect_film": "In at 2.06 Å (6 O), In at 2.06 Å (7 O), In at 2.08 Å (6 O)", "moved_from_there_Å": 2.34, "initial-state_shift_in_r²SCAN_eV": 0.62, "of_which_the_change_from_the_perfect_film_eV": 1.2, "shift_with_the_hole_eV": {"r²SCAN": 1.35, "LAK": 1.47, "HSE06": 1.34}}, {"line": "In 3d of atom 5", "is": "a metal with a share of the trapped electrons", "neighbours": "O at 2.12, 2.19, 2.20 and 2.27 Å; nearest metal In at 2.77 Å", "from_the_defect_Å": 3.79, "in_the_perfect_film": "O at 2.06, 2.13, 2.16, 2.18, 2.23 and 2.44 Å; nearest metal In at 3.24 Å", "moved_from_there_Å": 0.12, "s_electrons_gained_in_r²SCAN": 0.15, "initial-state_shift_in_r²SCAN_eV": 0.04, "of_which_the_change_from_the_perfect_film_eV": 0.38, "shift_with_the_hole_eV": {"r²SCAN": -0.52, "LAK": -0.56, "HSE06": -0.57}}, {"line": "In 3d of atom 16", "is": "a metal with a share of the trapped electrons", "neighbours": "O at 2.16, 2.19, 2.20 and 2.30 Å; nearest metal In at 2.77 Å", "from_the_defect_Å": 4.82, "in_the_perfect_film": "O at 2.09, 2.09, 2.22, 2.24, 2.24 and 2.39 Å; nearest metal Ga at 3.04 Å", "moved_from_there_Å": 0.78, "s_electrons_gained_in_r²SCAN": 0.13, "initial-state_shift_in_r²SCAN_eV": 0.4, "of_which_the_change_from_the_perfect_film_eV": 0.46, "shift_with_the_hole_eV": {"r²SCAN": -0.15, "LAK": -0.18, "HSE06": -0.17}}], "other_atoms_within_4_Å": {"columns": "the atom (and its neighbours), its distance from the defect in Å, its initial-state shift in r²SCAN, and the change in that from the perfect film, in eV", "rows": ["O 153 (In3, was In2Ga) 1.81 -0.42 0.23", "In 7 (6 O) 2.37 -0.37 0.14", "In 28 (6 O, was 7 O) 2.50 -0.03 -0.07", "O 129 (In3Ga) 2.51 -0.43 -0.04", "O 83 (In2Ga, was In3Ga) 2.52 -0.31 -0.25", "In 42 (6 O, was 5 O) 2.55 0.02 -0.19", "In 15 (6 O, was 5 O) 2.61 0.17 0.21", "O 101 (InGa2) 2.67 0.30 -0.25", "O 164 (InGa2) 2.93 0.28 0.17", "Ga 58 (5 O) 2.95 0.00 0.01", "O 165 (In3Ga) 3.11 -0.20 -0.27", "O 155 (In2Ga, was In4) 3.55 -0.61 -0.59", "O 110 (In3) 3.59 -0.36 0.23", "In 13 (5 O, was 6 O) 3.67 0.26 0.01", "O 174 (In4) 3.73 0.00 0.23", "Ga 62 (4 O, was 5 O) 3.80 0.27 0.10", "O 98 (In3Ga) 3.90 0.54 0.15", "O 114 (In4, was In4Ga) 3.95 -0.37 0.06", "O 91 (InGa2) 3.97 0.21 0.01"]}, "initial-state_shifts_in_r²SCAN_of_the_cell's_107_O_other_than_a_hydroxyl's": {"mean_change_from_the_perfect_film_of_the_12_within_4_Å_eV": -0.03, "greatest_eV": {"here": 0.92, "at_the_same_sites_in_the_perfect_film": 0.89}, "number_over_+0.8_eV": {"here": 3, "at_the_same_sites_in_the_perfect_film": 3}}, "rough_addition_to_the_shifts_beside_the_defect_if_it_were_alone,_with_no_background_or_free_carriers,_as_a_point_charge_in_the_film's_calculated_static_permittivity_eV": -0.18, "mean_seconds_for_one_hole_on_16_vCPUs,_with_the_last_two_starting_from_r²SCAN's_orbitals": {"the start in PBEsol": 329, "r²SCAN": 476, "LAK": 597, "HSE06": 3091}, "run_times": ["r²SCAN ground state, with core levels and field gradients, in VASP, 2 runs (180 to 181 atoms): 687 to 745 s each on 16 vCPUs (AMD EPYC, Intel Xeon).", "single points with a core hole in r²SCAN, then LAK, then HSE06, in VASP, 3 runs (181 atoms): 3,902 to 4,819 s each on 16 vCPUs (AMD EPYC, Intel Xeon).", "LAK ground state, with core levels and field gradients, in VASP (181 atoms): 1,008 s on 16 vCPUs (Intel Xeon).", "HSE06 ground state, with core levels and field gradients, in VASP (181 atoms): 3,596 s on 16 vCPUs (AMD EPYC)."]}